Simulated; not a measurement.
{"property": "migration barrier of a dopant or an impurity", "host": "HfO2", "host_structure": "monoclinic", "guest": "In", "defect": "interstitial In", "charge": 1, "unpaired_electrons": 0, "choice_of_charge": "A rough first look in r²SCAN tried the charges +3 and +1. This one was taken as the lowest of those over part of the gap. It needn't be the stable one at a given Fermi level.", "definition": "The highest point of the lowest path that was found on which the guest can travel without end in at least one direction, counted from the defect's lowest form (a form is a relaxed local minimum), at a fixed charge and spin. As for diffusion in equilibrium, the path needn't pass through that form, though a guest that starts there has to get out of it first. The guest may take a host atom's site while that atom stays beside it (within 3.3 Å for the lowest form, unless the path has a lower one, and about 4.7 Å on the way, or 0.3 Å more in the larger cell). It leaves out the energy to form the defect, and any trapping at others.", "method": "Plane-wave PAW DFT in our DFT code, on the host's r²SCAN lattice, with the supercell fixed and all atoms free. Forms were relaxed from many starts and joined by climbing-image elastic bands, in r²SCAN at 420 eV, in 96 sites with one mean-value k-point. The search then went on from its low forms and hops in 240 sites with the Γ point. In all it took 151 relaxations and 93 bands in r²SCAN. r²SCAN's barrier is from single points on the deciding structures, at 520 eV with one mean-value k-point. HSE06's adds to each of those the change from r²SCAN to HSE06 in the 96-site cell, where both relaxed the forms and the bands. HSE06 had no search of its own. The barrier has no spin polarisation. Single points at 420 eV, with the searches' k-points, then tested the lowest form and the highest saddle against r²SCAN's triplet and, if that lay under 2.5 eV above, against a start with opposite spins. Warnings about magnetism can come from those. A charged cell has a uniform background, and no correction, which would nearly cancel in a barrier. There is no zero-point, thermal, spin–orbit or added dispersion term.", "known_errors": "Against measured barriers of interstitials, r²SCAN missed 13 in covalent semiconductors, mostly silicon, by 0.11 eV on average (at worst 0.75 too low); 5 of H, Li and He in TiO₂, SnO₂ and In₂O₃ by 0.42 eV on average (at worst 1.15 too low); and 10 loosely measured ones, most in nitrides, by 0.43 eV on average (at worst 1.15 too low). HSE06 did about as well. None was of a halogen or in HfO₂, ZrO₂ or Al₂O₃, and a measured barrier can include trapping or be along a harder direction. The search can miss a lower form or path. A second one, with other random starts and twice the effort, moved 3 of 97 barriers by over 0.1 eV. VASP, on the same structures, came within 0.02 eV of 18 r²SCAN barriers of closed-shell defects in hosts with a gap, on average, and 0.11 at worst.", "migration_barrier_eV": {"r2SCAN": 2.16, "HSE06": 2.13}, "r2SCAN_barrier_is_for_travel": "within the (1 0 0) plane", "directions": {"about": "These are r²SCAN's as relaxed, and those by extent count from form A. Directions and planes are in the conventional cell, and stand for their equivalents, which together may span more dimensions than one path does. All but the lowest had a lighter search, and so are upper bounds.", "r2SCAN_barriers_by_extent_of_travel_eV": {"within the (1 0 0) plane": 2.16, "in all three dimensions": 2.31}}, "path": {"about": "Structures and energies here are r²SCAN's as relaxed, before the final single points, and energies count from form A. A letter stands for all of a form's copies by symmetry, and a hop may be taken either way. Up to five of the lowest forms are listed, with those on the path. Other atoms than those named may lie well off their sites.", "forms": {"A": {"r2SCAN_energy_eV": 0.0, "is": "In between the sites. Nearest to the guest are 2 O at 2.04 to 2.13 Å and 3 O at 2.33 to 2.49 Å."}, "B": {"r2SCAN_energy_eV": 0.35, "is": "In between the sites. Nearest to the guest are 4 O at 2.16 to 2.24 Å and 2 Hf at 2.61 to 2.69 Å."}, "C": {"r2SCAN_energy_eV": 0.39, "is": "In 0.8 Å from a site of Hf, with a displaced Hf atom 2.5 Å from it. Nearest to the guest are 3 O at 2.08 to 2.11 Å and 1 Hf at 2.52 Å."}, "D": {"r2SCAN_energy_eV": 1.39, "is": "In on a site of Hf, with a displaced Hf atom 3.0 Å from it. Nearest to the guest are 7 O at 2.08 to 2.39 Å."}, "E": {"r2SCAN_energy_eV": 1.59, "is": "In on a site of Hf, with a displaced Hf atom 2.9 Å from it. Nearest to the guest are 7 O at 2.12 to 2.35 Å."}, "F": {"r2SCAN_energy_eV": 1.91, "is": "In between the sites. Nearest to the guest are 3 O at 2.06 to 2.14 Å and 1 O at 2.48 Å."}}, "hops": [{"hop": 1, "between": ["A", "F"], "largest_moves": "Hf by 1.4 Å and In by 0.7 Å", "r2SCAN_energies_along_it_eV": [0.0, 0.4, 1.57, 2.16, 1.91], "is_the_highest": true}, {"hop": 2, "between": ["F", "C"], "largest_moves": "In by 1.9 Å", "r2SCAN_energies_along_it_eV": [1.91, 2.07, 1.8, 1.18, 0.56, 0.39]}, {"hop": 3, "between": ["B", "C"], "largest_moves": "In by 2.8 Å, Hf by 1.4 Å and O by 1.1 Å", "r2SCAN_energies_along_it_eV": [0.35, 0.66, 1.53, 1.95, 2.1, 1.95, 1.57, 1.14, 0.7, 0.39]}, {"hop": 4, "between": ["A", "B"], "largest_moves": "In by 1.1 Å and O by 1.0 Å", "r2SCAN_energies_along_it_eV": [0.0, 0.22, 0.46, 0.4, 0.35]}], "a_sequence_of_hops_that_repeats": [1, 2, 3, 4], "at_the_highest_saddle": "Nearest to the guest are 3 O at 2.05 to 2.19 Å and 1 O at 2.39 Å."}, "r2SCAN_as_relaxed_by_sites_in_the_supercell_eV": {"96": 2.11, "240": 2.16, "96, for the larger cell's form and saddle": 2.14}, "structures": {"about": "The cells are the host's r²SCAN ones. The atoms are those within 4.5 Å of the guest, in Å from it, as r²SCAN relaxed them. The saddle needn't lie beside the lowest form.", "space_group": "P2_1/c (14)", "conventional_cell_ang": [[5.114, 0.0, 0.0], [0.0, 5.182, 0.0], [-0.871, 0.0, 5.223]], "supercell_ang": [[-3.373, 10.363, -10.446], [3.373, 10.363, 10.446], [14.471, 0.0, 5.223]], "lowest_form": ["In 0.00 0.00 0.00", "O -1.17 -1.62 0.36", "O -0.84 1.26 1.49", "O 1.85 -1.20 -0.74", "O -0.61 -0.67 -2.31", "O 1.21 -1.14 1.86", "Hf 1.23 0.46 -2.24", "O 0.05 2.15 -1.60", "Hf 0.71 2.63 0.43", "Hf -2.55 0.01 1.14", "O 2.44 1.50 -0.55", "Hf 0.72 -2.79 0.55", "Hf 2.91 -0.01 0.91", "O 1.71 1.51 2.12", "Hf 0.16 0.45 3.21", "O -2.89 1.44 -0.41", "Hf -1.85 -2.22 -1.65", "O -1.58 -0.68 2.90", "O -0.10 -3.28 -1.34", "O -3.41 -1.06 -0.62", "O -1.04 3.66 0.21", "Hf -1.78 3.03 -1.68", "O 2.21 -1.12 -3.34", "O -2.44 1.52 -3.04", "O 0.39 1.02 -4.05", "Hf 3.38 -2.20 -1.69", "O 4.09 -1.53 0.25", "O -3.45 1.52 2.24", "O -0.51 -4.19 1.25", "O 2.25 -3.80 -0.45", "Hf -1.37 -0.03 -4.24", "O 2.75 1.58 -3.16"], "highest_saddle": ["In 0.00 0.00 0.00", "O -1.31 1.56 -0.17", "O -1.13 -1.38 1.03", "O 1.16 1.25 1.37", "O 1.65 1.19 -1.26", "Hf 0.50 -2.65 0.02", "Hf -2.74 -0.10 0.56", "Hf 2.76 -0.07 0.45", "Hf 0.98 -0.48 -2.58", "O 1.73 -1.65 1.54", "Hf 0.57 2.80 0.03", "O -0.18 -2.12 -1.97", "O -1.76 0.78 2.21", "O 2.28 -1.51 -1.07", "O -0.79 0.62 -2.78", "Hf -0.66 -0.21 3.49", "O -3.11 -1.52 -0.93", "Hf -1.99 2.15 -2.13", "O -0.27 3.27 -1.84", "O -3.59 1.01 -1.12", "O -1.23 -3.74 -0.26", "O 3.92 1.49 -0.26", "O 3.45 0.63 2.35", "Hf -1.96 -3.07 -2.13", "O -1.22 -2.07 3.49", "O -0.69 4.15 0.77", "O 0.76 1.09 4.10", "O -3.65 -1.57 1.75", "Hf 2.30 2.13 3.05", "O 1.64 3.70 1.70", "Hf 3.20 2.14 -2.18", "O 2.10 3.79 -0.94", "O 2.03 1.08 -3.81", "O 1.08 -4.11 1.47"]}, "warnings_in_any_run_including_those_set_aside": {"cutoff_below_recommended": "The cutoff of 420 eV is below the recommended 500 eV.", "changed_orbitals": "An atom's p, d or f electrons moved to other orbitals or atoms between two SCF runs.", "neb_end_point": "The first end point is at least 1.596 eV higher than another geometry on the same side of the energy maximum, so the barrier from this end point is underestimated.", "neb_electronic_states": "The barrier may be based on energies from two different electronic states.", "lost_moment": "An atom or the cell lost its initial magnetic moment."}, "run_times": ["a first look at one charge, with several r²SCAN relaxations side by side, in our DFT code (97 atoms): 376 s on 16 vCPUs (AMD EPYC).", "a stretch of the search, which is many r²SCAN relaxations and elastic bands, in our DFT code, 5 runs (97 to 241 atoms): 3,591 to 6,737 s each on 16 vCPUs (AMD EPYC).", "r²SCAN single point, in our DFT code, 2 runs (97 atoms): 27 to 33 s each on 16 vCPUs (AMD EPYC).", "r²SCAN single point, at the higher cutoff and on the finer mesh, in our DFT code, 7 runs (241 atoms): 88 to 149 s each on 16 vCPUs (AMD EPYC).", "relaxations in r²SCAN and then in HSE06, in our DFT code (97 atoms): 188 s on 16 vCPUs (AMD EPYC).", "elastic bands in r²SCAN and then in HSE06, with their ends' relaxations, in our DFT code, 6 runs (97 atoms): 673 to 1,232 s each on 16 vCPUs (AMD EPYC, Intel Xeon).", "HSE06 single point, in our DFT code (97 atoms): 93 s on 16 vCPUs (AMD EPYC).", "r²SCAN single points that test a closed shell against spin-polarised states, in our DFT code (241 atoms): 433 s on 16 vCPUs (AMD EPYC).", "r²SCAN and HSE06 single points that test a closed shell against spin-polarised states, in our DFT code, 2 runs (97 atoms): 343 to 715 s each on 16 vCPUs (AMD EPYC)."]}